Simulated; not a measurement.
{"formula": "Ta3SiN", "space_group": "Cmcm", "property": "optical response and colour of a metal", "method": {"name": "r²SCAN", "program": "dft", "known_error": "In our tests on 21 metals, its reflectance near 633 nm missed the measured one by 4 percentage points in the median, but by 19 to 28 in copper, TiN and AuAl₂, and in an earlier test by 38 in VN."}, "notes": ["The spectrum is that of independent particles, without local fields or spin–orbit coupling. The free electrons' damping isn't calculated, but taken as 0.1 eV. The transitions between bands are smeared by 0.1 eV, and their lifetimes, which would smooth peaks and dips, are left out.", "A reflectance is a flat surface's at normal incidence, and the colour is that of its mirror reflection in daylight. They and ε are means over polarisations. The film is free-standing and has that mean ε, and the sunlight is AM1.5G. The sphere is far smaller than the wavelength, and a value for a range is a mean over photon energy.", "The lowest plasmon is taken as the first energy at which ε₁ rises through zero with an ε₂ under 2, or under 5 if that zero is sharp. The strongest peak of energy loss can lie far higher. Over 8 eV ε₁ often grazes zero, so the plasmon can be many eV wide, and another zero could have counted. Its energy hasn't been tested against measurement."], "values": {"unscreened_plasma_energy_of_free_electrons_eV": 3.89, "least_unscreened_plasma_energy_over_polarisations_eV": 2.56, "polarisation_of_plasmon_and_onset": "along c", "lowest_plasmon_eV": 21.71, "interband_onset_eV": null, "reflectance_percent": {"450 nm": 52, "550 nm": 51, "633 nm": 56, "650 nm": 57}, "permittivity_at_633_nm": {"ε1": -1.1, "ε2": 22}, "interband_ε2": {"0.5 eV": 67, "0.75 eV": 59, "1 eV": 45, "1.25 eV": 38, "1.5 eV": 32, "2 eV": 21, "3 eV": 19, "5 eV": 11}, "plasmonic_quality_−ε1/ε2_at_633_nm": 0.05, "colour_CIELAB": {"L*": 77, "a*": 3, "b*": 0, "C*": 3}, "sunlight_absorbed_by_an_opaque_piece_percent": 39, "daylight_through_a_10_nm_film_percent": 22, "width_of_hyperbolic_range_eV": 0.0, "absorption_of_a_small_sphere_in_water_um2_per_um3": {"400 to 700 nm": 13, "700 to 1350 nm": 4.1}, "mean_interband_ε2_from_800_to_2500_nm": 47}, "structure": {"cell": {"a": 3.314, "b": 10.337, "c": 8.103}, "sites": [["Ta", "4c", 0, 0.0583, 0.25], ["Ta", "8f", 0, 0.3612, 0.051], ["Si", "4c", 0, 0.7467, 0.25], ["N", "4a", 0, 0, 0]], "relaxed_in": "r²SCAN", "starting_structure": "a calculated one from the Alexandria database"}, "ground_state": {"method": "r²SCAN", "program": "dft", "energy_above_hull_meV_per_atom": 84, "magnetic_order": "none"}, "notes_on_the_results": {"notes": ["The free electrons' plasma energy is 3.89 eV (3.3 along a, 2.6 along b and 5.3 along c). The plasmon is given for light polarised along c, where the crystal conducts best. That polarisation's ε₁ first rises through zero at 2.04 eV, but with an ε₂ of 13 that is too damped to count as a plasmon. The lowest zero that is sharp, or has little loss, is the plasmon at 21.71 eV.", "For light polarised along c, the ε₂ of the transitions between bands is already over 1 at 0.3 eV, the lowest energy that is looked at, so no onset is given. A clear window, in which it stays under 1 just above the plasmon, is looked for only where the plasmon lies under 5 eV.", "At 633 nm, by axis, ε is 1.8 + 24i along a, −3.2 + 29i along b and −2.1 + 13i along c. Depending on the polarisation, it reflects 55% along a, 62% along b and 50% along c, a contrast of 12 points.", "The absorption of a small sphere of it in water has no strong, clear peak between 0.5 and 5 eV, but rises to 46 μm² per μm³ by 5 eV. The sphere's plasmon needs ε₁ near −3.5 and a small ε₂.", "From 0.3 eV, the lowest energy that is looked at, to 2.96 eV, ε₁ is negative for one polarisation and positive for another, and that is the widest of several such stretches. But to count as hyperbolic it has to be larger in size than ε₂ in both, and no such range is 0.05 eV wide. Within that stretch it comes nearest at 0.96 eV, where ε is 0.48 + 41i along a, 24 + 48i along b and −34 + 53i along c."]}, "run_times": {"this_property": ["r²SCAN single point with independent-particle optics (10 atoms, 432 k-points, 74 empty bands): 62 min on 4 vCPUs (AMD EPYC)."]}}